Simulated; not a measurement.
{"formula": "Cu2HgGeS4", "space_group": "Pmn2_1", "property": "point defect", "of": {"defect": "Hg on Cu's site"}, "method": {"name": "HSE06 supercell at one k-point, with the atoms held where r²SCAN left them after a search in PBEsol, and corrected for its size", "program": "VASP 6.6.1, with our DFT code for the band gap and the permittivities, and pydefect 0.10.1 for the correction", "known_error": "This sort of defect wasn't checked systematically, but donors' levels deeper than 0.1 eV were 0.3 eV from measured ones on average, and anion vacancies' 0.5 eV."}, "notes": ["Only the nearest neighbours are listed, so longer bonds may be left out.", "A shallow level's depth isn't the hybrid's own, since the model takes its mass and permittivity from the study in r²SCAN.", "The remaining notes are on the crystal's structure and ground state.", "r²SCAN puts Cu's and Ag's filled d levels too high, so such a compound's gap is typically 0.6 to 1.1 eV too narrow, and can close."], "caution": "Some of these results are doubtful; see the notes after them.", "structure": {"cell": {"a": 7.704, "b": 6.544, "c": 6.316}, "sites": [["Cu", "4b", 0.2495, 0.1698, 0], ["Hg", "2a", 0, 0.3448, 0.4947], ["Ge", "2a", 0, 0.6776, 0.0033], ["S", "2a", 0, 0.3432, 0.091], ["S", "2a", 0, 0.7088, 0.6479], ["S", "4b", 0.2297, 0.8446, 0.1382]], "relaxed_in": "r²SCAN", "starting_structure": "a calculated one from the Materials Project"}, "values": {"host_band_gap_eV": 1.19, "stable_charges": [1, 0], "further_charges_may_be_stable": true, "transition_levels": [{"charges": "+1/0", "above_valence_band_eV": 1.18, "below_conduction_band_eV": 0.01, "kind": "shallow donor"}]}, "ground_state": {"method": "r²SCAN", "program": "our DFT code", "energy_above_hull_meV_per_atom": 1, "magnetic_order": "none"}, "notes_on_the_results": {"notes": ["Charges from +1 to −1 were calculated, in a supercell of 64 atoms whose images lie 11.9 Å apart. There, at one mean-value k-point, away from Γ, VASP relaxed ten defect structures with PBEsol, and then, with r²SCAN, the best at each charge that the defect held. A relaxation stops, often at its first step in the second functional, once it is predicted to gain under 4 meV more in the first or 8 meV in the second, and that gain is counted. One that runs out of steps may have up to 50 meV left. The size correction (after Kumagai and Oba) uses a static permittivity of 11.6 to 15.2 by axis, from our DFT code's perturbation theory with r²SCAN. That functional gives this crystal a direct gap of only 0.36 eV, so the permittivity is a rough one, from a coarse k-mesh that avoids the points of high symmetry.", "VASP then ran HSE06 on two of the defect's structures and on the perfect cell, with the atoms held. Those are the states that were stable in r²SCAN or might become so, and the hybrid hasn't tested any other charge. The valence-band top is the perfect cell's highest level, moved by r²SCAN's step from its k-point to the true top, and the gap of 1.2 eV is HSE06's by our DFT code. These values leave out spin–orbit coupling, which narrows the ground state's gap by 0.02 eV.", "As the Fermi level rises through the gap, the defect's charge goes from +1 to 0. (+1/0) is shallow: no deeper state of its electron was found, and a hydrogen-like model with a calculated band mass of 0.13 free-electron masses binds it by roughly 0.01 eV. No negative state was found to be stable in the gap.", "Counting from the valence-band top, the study from r²SCAN's energies, in the same gap, has (+1/0) shallow, about 0.01 eV from the conduction-band bottom by a hydrogen-like model.", "At a charge of +1, it has 4 S at 2.52 to 2.58 Å, where Cu had 4 S at 2.30 Å.", "In HSE06 some of the charge is in a band at a charge of 0, so that state is left out.", "At a charge of −1 the extra electrons spread widely from each of the search's usual starting structures that settled in PBEsol, whose conduction band lies too low. So four distorted starting structures were relaxed again at a k-point where that band lies 0.40 eV higher. None gave a settled structure with those electrons localised in the gap. A DX centre isn't ruled out.", "These further numbers aren't settled. A state at a charge of 0 isn't counted, since some of the charge is in a band. If it is counted, then by HSE06's own states, at +1 and 0, (+1/0) lies 0.66 eV inside the conduction band. The energy of so spread an electron depends on the cell. At its one k-point, the perfect crystal's lowest empty level lies 0.85 eV above the conduction-band bottom, and the electron gains up to 0.10 eV by exchange with itself.", "Another form of this crystal is 2 meV per atom lower, so this one may be unstable to a distortion that this supercell can't hold."]}, "run_times": {"this_property": ["Our DFT code, r²SCAN single point (16 atoms, 36 k-points): 14 s on 4 vCPUs (AMD EPYC).", "Our DFT code, HSE06 single point with band energies (16 atoms, 54 k-points, bands at 1 k-point): 3.7 min on 16 vCPUs (AMD EPYC).", "Our DFT code, r²SCAN single point with band energies (16 atoms, 64 k-points, bands at 4 k-points): 24 s on 4 vCPUs (AMD EPYC).", "Our DFT code, r²SCAN DFPT permittivity and Born charges with their ground state (16 atoms, 36 k-points): 5.1 min on 16 vCPUs (AMD EPYC).", "Our DFT code, r²SCAN DFPT Γ-point phonons with their ground state (16 atoms, 36 k-points): 39 min on 16 vCPUs (AMD EPYC).", "pydefect, finite-size charge corrections, 12 runs: 2 to 3 s each on 4 vCPUs, summing to 25 s.", "Its runs, timed or not, include those on the perfect crystal, and the semilocal search for the defect's structures."]}}